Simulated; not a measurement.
{"formula": "Hf2TiCu2Zn5", "space_group": "P4/mbm", "property": "Bader charges", "method": {"name": "r²SCAN, with Bader's analysis of the density", "program": "our DFT code", "known_error": "In our tests on over 100 crystals, our DFT code's and VASP's mean charges of an element differed by 0.01 e in the median, and by about 0.3 e at most, in perchlorates, where our DFT code's match a calculation with all the electrons."}, "notes": ["Sites are numbered by element in the order of the structure's list, and are given only where an element's atoms differ by 0.05 e or more.", "A Bader charge is not an oxidation state: in a salt it's usually smaller, and in an alloy it also counts how the atoms share the space.", "Our own script averages the atoms' charges, and gives any maximum of the density on a bond between two like atoms of a non-metal or metalloid to those atoms.", "Electrons between the atoms, as in an electride, count as an atom's unless the density has a maximum there.", "The values leave out spin–orbit coupling.", "The remaining notes are on the crystal's structure and ground state.", "r²SCAN can give a metal moments that are too large, or that the real one lacks, and can choose the wrong order."], "caution": "The crystal's structure or ground state is in some doubt; see the notes after the results.", "structure": {"cell": {"a": 8.725, "c": 3.991}, "sites": [["Hf", "4g", 0.1807, 0.6807, 0], ["Ti", "2a", 0, 0, 0], ["Cu", "4g", 0.3856, 0.8856, 0], ["Zn", "2c", 0, 0.5, 0.5], ["Zn", "8j", 0.0565, 0.209, 0.5]], "relaxed_in": "r²SCAN", "starting_structure": "a calculated one from the Alexandria database"}, "values": {"mean_charges_e": {"Hf": 1.44, "Ti": 1.1, "Cu": -0.78, "Zn": -0.49}, "charges_of_unlike_sites_e": {"Zn1": -0.26, "Zn2": -0.54}, "mean_basin_volumes_Å3": {"Hf": 15.4, "Ti": 12.5, "Cu": 14.4, "Zn": 16.0}}, "ground_state": {"method": "r²SCAN", "program": "our DFT code", "energy_above_hull_meV_per_atom": 30, "magnetic_order": "ferromagnetic", "kind_of_order_is_decided_in_this_method": false}, "notes_on_the_results": {"notes": ["The remaining notes are on the crystal's structure and ground state.", "The magnetic order is undecided, since the lowest states are too close to rank with confidence."]}, "run_times": {"this_property": ["Our DFT code, r²SCAN single point with Bader charges (20 atoms, 384 k-points, spin-polarised): 82 s on 16 vCPUs (AMD EPYC)."]}}